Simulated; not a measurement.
{"formula": "K3YbAt6", "space_group": "C2", "property": "magnetic ground state among collinear orders", "method": {"name": "r²SCAN+rVV10", "program": "dft", "known_error": "On compounds of Ce, Yb and the actinides in our tests, it told rightly whether a magnet has a net moment or is an antiferromagnet in 29 of 41, and gave moments to 30 of 43 that have no magnetic order."}, "notes": ["The moments are spins alone, and a site's is that within a sphere whose radius is about 0.4 of its atom's shortest bond.", "A label such as At1 counts that element's sites, in the structure's order.", "The values with spin–orbit coupling rest on a further run, with no atom moved and the spins started along c. All the others leave it out.", "Nearly all the compounds of At from which the hull is built are copies of like elements' compounds, so a missing competing phase is likelier than usual.", "r²SCAN binds trivalent Yb too weakly, by about 0.6 eV for each Yb atom beyond its usual error, and divalent YbCl₂ by 0.4, in our tests against measurement. It also puts Yb's filled 4f levels too high, which narrows the gap of a compound of divalent Yb or closes it. Spin–orbit coupling, left out unless a result names it, is strong in At. In our r²SCAN tests it raised four astatides' formation energies by 0.2 eV per At atom, lowered KAtF₄'s by as much, and narrowed the astatides' gaps by up to 0.9 eV.", "r²SCAN+rVV10 can give a metal moments that are too large, or that the real one lacks, and can choose the wrong order."], "caution": "Some of these results are doubtful; see the notes after them.", "structure": {"cell": {"a": 8.656, "b": 14.968, "c": 8.013, "beta": 112.89}, "sites": [["K", "2a", 0, 0, 0], ["K", "2a", 0, 0.3371, 0], ["K", "2b", 0, 0.8497, 0.5], ["Yb", "2a", 0, 0.6684, 0], ["At", "4c", 0.2111, 0.6648, 0.7586], ["At", "4c", 0.2436, 0.8144, 0.2466], ["At", "4c", 0.236, 0.5228, 0.2537]], "relaxed_in": "r²SCAN+rVV10", "starting_structure": "a guess, made by putting other elements into a structure that a learned potential had relaxed, and scaling its cell"}, "values": {"magnetic_order": "ferromagnetic", "kind_of_order_is_decided_in_this_method": false, "net_moment_μB_per_formula_unit": 0.86, "magnetisation_T": 0.021, "site_moments_μB": {"Yb": 0.6, "At1": 0.04}, "with_spin_orbit": {"sizes_of_spin_moments_μB": {"Yb": 0.42}, "net_spin_moment_μB_per_formula_unit": 0.49}, "without_it_on_the_same_k_points": {"sizes_of_spin_moments_μB": {"Yb": 0.6}, "net_spin_moment_μB_per_formula_unit": 0.87}, "list_of_orders": [{"order": "spins opposed in all of the Yb–Yb pairs at 8.01 Å and none at 8.65 Å", "energy_meV_per_magnetic_atom": -9.7}, {"order": "spins opposed in all of the Yb–Yb pairs at 8.01 Å and all at 8.65 Å", "energy_meV_per_magnetic_atom": -9.3}, {"order": "spins opposed in all of the Yb–Yb pairs at 8.01 Å and half at 8.65 Å", "energy_meV_per_magnetic_atom": -6.9}, {"order": "spins opposed in none of the Yb–Yb pairs at 8.01 Å and half at 8.65 Å", "energy_meV_per_magnetic_atom": -1.1}, {"order": "parallel spins", "energy_meV_per_magnetic_atom": 0}]}, "ground_state": {"method": "r²SCAN+rVV10", "program": "dft", "energy_above_hull_meV_per_atom": 51}, "notes_on_the_results": {"notes": ["By their coarse meshes of k-points, the list's energies can be several meV off.", "The polarisation is averaged over about 0.1 eV, and is negative since it favours the minority spin.", "One compound that might be among its lowest competing phases, Yb₆At₁₃ (structure by analogy, space group P-1, with 38 atoms in its primitive cell), went uncalculated, so the energy above the hull may be too low.", "The magnetic order is undecided, since the lowest states are too close to rank with confidence. One of them has opposed spins and no net moment, and the values are for another.", "This is the lowest state found from 11 collinear starts. The list's distances and energies, per Yb, are from rougher runs with fewer k-points, on the structure relaxed from parallel spins. With the two compared states relaxed and with the full k-points, the lowest of them no longer lies lower. The list leaves out further states, from +0.1 up.", "The minority spin has a gap of 0.10 eV, with the Fermi level within 0.05 eV of its upper edge.", "Spin–orbit coupling takes the ground state's density of states at the Fermi level from 0.39 to 0.67 per eV per atom. So large a change may come from a sharp peak, and is then unreliable."]}}